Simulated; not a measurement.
{"formula": "C18H14N2O3S", "space_group": "P-1", "property": "Bader charges", "method": {"name": "r²SCAN+rVV10, with Bader's analysis of the density", "program": "our DFT code", "known_error": "In our tests on over 100 crystals, our DFT code's and VASP's mean charges of an element differed by 0.01 e in the median, and by about 0.3 e at most, in perchlorates, where our DFT code's match a calculation with all the electrons."}, "notes": ["Sites are numbered by element in the order of the structure's list, and are given only where an element's atoms differ by 0.05 e or more.", "A Bader charge is not an oxidation state: in a salt it's usually smaller, and in an alloy it also counts how the atoms share the space.", "Our own script averages the atoms' charges, and gives any maximum of the density on a bond between two like atoms of a non-metal or metalloid to those atoms.", "The remaining notes are on the crystal's structure and ground state.", "In a crystal of molecules, the gap in r²SCAN+rVV10 was typically 35 to 45% narrower than by G₀W₀ in our tests."], "structure": {"cell": {"a": 7.838, "b": 7.988, "c": 12.343, "alpha": 83.06, "beta": 88, "gamma": 67.29}, "sites": [["C", "2i", 0.0183, 0.4096, 0.2566], ["C", "2i", 0.0218, 0.6938, 0.8108], ["C", "2i", 0.1361, 0.5717, 0.8973], ["C", "2i", 0.1632, 0.3937, 0.8792], ["C", "2i", 0.2089, 0.7659, 0.0171], ["C", "2i", 0.2197, 0.5953, 0.9912], ["C", "2i", 0.2347, 0.8182, 0.5662], ["C", "2i", 0.2669, 0.2398, 0.9489], ["C", "2i", 0.2747, 0.3445, 0.538], ["C", "2i", 0.2949, 0.2206, 0.6312], ["C", "2i", 0.2953, 0.7781, 0.1093], ["C", "2i", 0.323, 0.4373, 0.062], ["C", "2i", 0.3948, 0.6199, 0.1793], ["C", "2i", 0.3814, 0.9234, 0.4011], ["C", "2i", 0.4093, 0.4507, 0.156], ["C", "2i", 0.398, 0.8039, 0.4962], ["C", "2i", 0.4278, 0.3315, 0.4751], ["C", "2i", 0.4667, 0.0866, 0.6632], ["H", "2i", 0.0268, 0.159, 0.1994], ["H", "2i", 0.1031, 0.3715, 0.3294], ["H", "2i", 0.1346, 0.8869, 0.9616], ["H", "2i", 0.1411, 0.4493, 0.514], ["H", "2i", 0.1298, 0.9569, 0.5573], ["H", "2i", 0.1704, 0.7283, 0.5426], ["H", "2i", 0.274, 0.7782, 0.6522], ["H", "2i", 0.2467, 1.028, 0.3775], ["H", "2i", 0.2923, 0.9093, 0.1265], ["H", "2i", 0.298, 0.0995, 0.9366], ["H", "2i", 0.4109, 0.427, 0.402], ["H", "2i", 0.4622, 0.6316, 0.2516], ["H", "2i", 0.4819, -0.0082, 0.7365], ["H", "2i", 0.4882, 0.3258, 0.2068], ["O", "2i", 0.06, 0.6945, 0.3651], ["O", "2i", 0.1359, 0.0735, 0.7814], ["O", "2i", 0.4372, 0.123, 0.1057], ["N", "2i", 0.0645, 0.4062, 0.7847], ["N", "2i", 0.3429, 0.2628, 0.0387], ["S", "2i", 0.0974, 0.2364, 0.7074]], "relaxed_in": "r²SCAN+rVV10", "starting_structure": "a measured one from the Crystallography Open Database"}, "values": {"mean_charges_e": {"C": 0.06, "H": 0.08, "O": -1.12, "N": -1.04, "S": 3.12}, "charges_of_unlike_sites_e": {"C1": 0.31, "C2": 0.02, "C3": 0.02, "C4": 0.37, "C5": -0.02, "C6": 0.03, "C7": -0.02, "C8": 0.51, "C9": -0.03, "C10": -0.23, "C11": -0.03, "C12": 0.34, "C13": -0.02, "C14": -0.02, "C15": 0.0, "C16": 0.0, "C17": -0.02, "C18": -0.02, "H1": 0.1, "H2": 0.11, "H3": 0.07, "H4": 0.08, "H5": 0.02, "H6": 0.05, "H7": 0.04, "H8": 0.05, "H9": 0.09, "H10": 0.19, "H11": 0.07, "H12": 0.05, "H13": 0.16, "H14": 0.09, "O1": -1.38, "O2": -1.37, "O3": -0.62, "N1": -1.43, "N2": -0.65}, "mean_basin_volumes_Å3": {"C": 10.4, "H": 6.4, "O": 17.0, "N": 10.1, "S": 5.7}}, "ground_state": {"method": "r²SCAN+rVV10", "program": "our DFT code", "energy_above_hull_meV_per_atom": 275, "magnetic_order": "none"}, "notes_on_the_results": {"notes": ["The remaining notes are on the crystal's structure and ground state.", "Its volume ends 5% smaller than in the measured structure from which it began. The calculation leaves out thermal and zero-point expansion."]}, "run_times": {"this_property": ["Our DFT code, r²SCAN+rVV10 single point with Bader charges (76 atoms, 75 k-points): 2.4 min on 16 vCPUs (Intel Xeon)."]}}